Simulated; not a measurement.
{"material": "amorphous SiO₂/largely crystalline HfO₂ with an oxide layer of 50% Sm and 50% V", "family": "dipole layers between amorphous silica and largely crystalline hafnia", "design": {"dopant": "Sm", "codopant": "V", "share": 50}, "added_cations_1e14_per_cm2": {"Sm": 3.63, "V": 3.63}, "method": "Learned potentials made this structure. NEP89 quenched the two films, and PET-MAD relaxed them, and then, with every mass set to 25 u, melted the middle of the stack at 5000 K, held it at 3200 K for 4.5 ps, cooled it to 1400 K in 9 ps and then to 100 K, and relaxed it. r²SCAN in our DFT code at 500 eV (PAW, Γ point, dipole correction) then relaxed it for up to 12 steps, towards 0.12 eV/Å. Atoms tagged 0 stayed where the potentials put them, and those tagged 2 moved as one body. The undoped stacks' and crystalline oxides' values were calculated beforehand in our DFT code, with the same PAW files. A threshold shift is the vacuum step of a blank, which is the same stack with a layer of HfO₂, less this stack's. The learned potential is poor for open 4f shells, so it melted Y in place of Sm, and only the DFT relaxation tells the two apart. There Sm is trivalent, with its 4f electrons held in the core, so their levels are left out of the gap.", "check_against_measurements": "This method missed its check: for six elements, differences between mean shifts were 0.32 V off, where 0.25 was allowed and predicting no change gives 0.44. That supports a large change's direction, and not its size. The other quantities are unchecked. No measured shift was compared for Sm. No measured shift was compared for V.", "limits": "There is no silicon channel, gate metal or fixed charge, and the layer was put at the interface by hand. The potentials have no explicit long-range electrostatics. PET-MAD's energies favour large dipoles more than r²SCAN's do, so it probably exaggerates differences between layers. The slab's free faces can set its gap. The melt's height is fixed by an assumed volume for each oxide, which the added thickness mostly repeats.", "note": "This is one small glass. Its step scatters from glass to glass by 0.6 to 1.2 V, depending on the layer, so only the mean of many is a prediction. A state's shares are as our DFT code divides it among the atoms, and another division would give other shares.", "caution": "Some of these results are doubtful; see the notes after them.", "zero_of_the_shifts": "The blank only adds HfO₂ to HfO₂, which should shift nothing, yet its vacuum step lies 0.26 ± 0.05 V from that of the stack with no layer, for an unknown cause. So the zero of these shifts is unsure by about that much, and those from the blank were mostly more negative than the measured ones. This layer's mean shift is negative from the blank and positive from the stack with no layer, so the calculation doesn't show which way it moves a threshold.", "threshold_shift_of_all_cells_V": {"mean": -0.241, "standard_error": 0.066, "cells": 127, "mean_from_the_stack_with_no_layer": 0.026}, "r2SCAN": {"vacuum_step_hafnia_less_silica_eV": -1.3, "slab_gap_eV": 2.414, "highest_filled_state_shares": {"O": 0.95, "Si": 0.01, "Hf": 0.04, "V": 0.0, "Sm": 0.0}, "lowest_empty_state_shares": {"O": 0.27, "Si": 0.0, "Hf": 0.02, "V": 0.71, "Sm": 0.01}, "threshold_shift_V": 0.334, "largest_force_left_eV_per_angstrom": 0.089, "dopants": {"Sm": {"effective_coordination_number": 5.57, "oxygen_bond_angstrom": 2.341, "share_of_its_oxygens_on_Si": 0.5, "share_of_its_oxygens_on_Hf": 0.32}, "V": {"effective_coordination_number": 3.61, "oxygen_bond_angstrom": 1.726, "share_of_its_oxygens_on_Si": 0.19, "share_of_its_oxygens_on_Hf": 0.38}}, "Si_O_Si_bridges": 41, "oxygens_on_one_Si": 14, "O_O_bonds": 0}, "HSE06_on_that_structure": {"vacuum_step_hafnia_less_silica_eV": -1.381, "slab_gap_eV": 3.656}, "structure_from_the_learned_potentials": {"cell_angstrom": [10.5, 10.5, 29.0], "elements": "O Si Si Si O O O Si O O O O O O O Si O O Si Si O O Si O O Si O O Si O Si O Si O Si O O O Si O O O O O Si Si O O O Si O O O O Si O O Si O O O O O Si O Si O Si Si Si O O O O Hf O O O Hf Hf O Hf O Hf Hf O O Hf O O O O Hf O O O O Hf Hf O O O Hf O O Hf O O O O Hf O Hf Hf O O Hf Hf Hf O O O O O O O O O Hf O O Hf Hf Hf Hf O O O O Hf O O O O O V O V O O O O O O V O O Sm O Sm O Sm O O O Sm V O", "tags": "000101011001010100111011011100010111100000010000100101010111101011000101121212111112222212121112122222221121222112121211212212111121221211222111111111111111111111111111", "positions_angstrom": [[7.743, 0.365, 5.362], [9.655, 6.299, 7.981], [7.18, 1.645, 6.237], [8.591, 6.449, 10.908], [1.966, 5.513, 5.564], [2.706, 3.957, 9.497], [10.245, 7.582, 7.196], [2.144, 9.198, 10.124], [0.83, 10.066, 10.5], [6.762, 8.245, 5.167], [7.498, 1.3, 7.815], [9.558, 1.447, 10.253], [8.402, 5.485, 7.33], [4.629, 7.177, 11.927], [0.429, 5.288, 7.902], [8.075, 1.085, 10.851], [3.124, 0.401, 6.588], [3.268, 7.054, 7.326], [8.372, 0.83, 13.913], [1.974, 3.566, 10.899], [7.05, 7.003, 10.805], [9.973, 4.476, 5.61], [5.582, 6.328, 10.904], [5.429, 3.555, 15.46], [5.882, 6.712, 7.155], [7.167, 3.932, 11.722], [8.175, 0.463, 12.341], [7.354, 10.426, 9.933], [1.796, 0.036, 7.458], [5.55, 1.588, 6.038], [4.544, 6.226, 7.913], [2.001, 7.799, 11.085], [3.195, 3.532, 8.005], [9.287, 6.736, 9.476], [2.443, 4.493, 13.658], [9.831, 4.136, 15.427], [0.512, 4.13, 11.176], [1.057, 1.199, 8.353], [6.973, 10.341, 8.364], [4.412, 6.795, 5.028], [4.245, 4.676, 7.53], [9.366, 8.758, 5.176], [4.045, 2.17, 8.113], [1.179, 5.553, 13.464], [7.913, 9.271, 5.757], [8.308, 4.665, 5.933], [7.144, 5.593, 5.129], [2.264, 9.379, 8.504], [2.936, 3.998, 12.157], [2.872, 6.86, 5.748], [5.365, 10.351, 8.006], [4.782, 6.403, 9.496], [7.734, 9.245, 7.405], [3.568, 9.532, 10.925], [6.051, 6.814, 5.543], [1.711, 1.937, 10.804], [7.751, 3.126, 5.907], [3.531, 0.592, 17.424], [8.347, 9.917, 14.753], [9.717, 1.739, 14.039], [8.429, 4.812, 11.146], [1.903, 3.441, 6.993], [7.619, 3.831, 13.287], [0.908, 4.65, 6.47], [5.815, 4.783, 11.405], [3.411, 8.225, 11.929], [0.64, 10.018, 6.487], [0.274, 8.526, 5.996], [4.538, 0.976, 7.156], [0.623, 1.102, 9.956], [1.712, 7.989, 5.358], [7.207, 2.474, 10.985], [9.748, 6.764, 15.272], [2.253, 5.807, 22.151], [10.155, 2.394, 19.726], [10.226, 2.312, 21.944], [7.127, 1.671, 14.564], [2.254, 9.307, 22.154], [4.554, 2.206, 19.961], [4.856, 5.758, 19.765], [0.333, 9.139, 15.132], [10.164, 5.826, 19.73], [6.183, 4.197, 20.334], [3.72, 9.306, 23.551], [6.384, 0.563, 22.449], [7.5, 2.314, 22.152], [4.972, 5.812, 21.967], [6.384, 7.561, 22.449], [7.707, 3.185, 16.714], [5.015, 0.56, 23.924], [3.603, 0.542, 20.356], [7.83, 4.063, 23.968], [10.071, 9.212, 19.811], [3.584, 4.006, 20.087], [0.973, 4.052, 20.256], [7.497, 9.312, 22.154], [0.246, 8.668, 17.847], [3.72, 2.306, 23.551], [8.977, 2.311, 23.532], [10.269, 7.561, 23.899], [7.828, 0.564, 23.967], [10.225, 5.81, 21.944], [3.719, 5.806, 23.549], [4.972, 9.312, 21.968], [0.898, 7.625, 20.231], [3.82, 9.104, 15.242], [2.572, 7.556, 23.967], [0.419, 0.54, 20.154], [2.572, 4.056, 23.967], [5.015, 7.558, 23.924], [1.14, 0.556, 22.432], [3.174, 2.058, 18.14], [2.125, 7.692, 18.144], [1.14, 4.056, 22.429], [8.334, 9.704, 19.002], [2.571, 0.556, 23.972], [7.427, 3.904, 18.681], [8.977, 5.81, 23.531], [2.248, 4.037, 18.571], [5.941, 2.483, 18.522], [10.27, 4.058, 23.9], [8.861, 7.376, 19.852], [10.267, 0.561, 23.9], [5.015, 4.06, 23.925], [6.076, 7.464, 20.33], [4.973, 2.313, 21.968], [6.118, 0.562, 20.272], [7.126, 7.639, 13.846], [4.512, 9.308, 19.915], [6.323, 5.841, 18.262], [2.254, 2.305, 22.153], [7.329, 7.726, 18.586], [1.139, 7.557, 22.429], [8.976, 9.31, 23.532], [6.845, 0.59, 18.428], [7.499, 5.812, 22.152], [3.735, 5.302, 17.923], [5.931, 9.152, 18.495], [7.83, 7.561, 23.966], [6.384, 4.062, 22.45], [10.225, 9.311, 21.944], [7.342, 5.354, 15.456], [0.615, 2.867, 17.958], [2.825, 0.297, 15.965], [9.462, 7.004, 12.122], [6.803, 8.714, 14.941], [9.758, 0.415, 16.746], [9.714, 9.31, 16.346], [8.923, 5.596, 17.814], [8.395, 1.948, 18.936], [3.566, 5.213, 14.524], [5.124, 0.503, 17.167], [5.54, 9.726, 14.299], [3.573, 7.476, 19.589], [7.001, 3.345, 15.156], [2.929, 8.514, 13.469], [2.865, 7.678, 16.326], [10.025, 4.008, 13.028], [8.965, 4.18, 19.966], [0.513, 2.143, 15.79], [8.033, 8.412, 16.663], [0.501, 7.54, 13.456], [5.433, 7.902, 15.925], [3.092, 9.697, 18.278], [1.178, 5.827, 18.314], [4.874, 5.742, 16.074], [8.985, 5.492, 16.026], [1.648, 3.22, 14.326]]}, "structure_after_r2SCAN": {"cell_angstrom": [10.5, 10.5, 29.0], "elements": "O Si Si Si O O O Si O O O O O O O Si O O Si Si O O Si O O Si O O Si O Si O Si O Si O O O Si O O O O O Si Si O O O Si O O O O Si O O Si O O O O O Si O Si O Si Si Si O O O O Hf O O O Hf Hf O Hf O Hf Hf O O Hf O O O O Hf O O O O Hf Hf O O O Hf O O Hf O O O O Hf O Hf Hf O O Hf Hf Hf O O O O O O O O O Hf O O Hf Hf Hf Hf O O O O Hf O O O O O V O V O O O O O O V O O Sm O Sm O Sm O O O Sm V O", "tags": "000101011001010100111011011100010111100000010000100101010111101011000101121212111112222212121112122222221121222112121211212212111121221211222111111111111111111111111111", "positions_angstrom": [[7.743, 0.365, 5.362], [9.655, 6.299, 7.981], [7.18, 1.645, 6.237], [8.538, 6.377, 10.826], [1.966, 5.513, 5.564], [2.703, 3.984, 9.456], [10.245, 7.582, 7.196], [2.17, 9.255, 10.114], [0.844, 10.104, 10.513], [6.762, 8.245, 5.167], [7.498, 1.3, 7.815], [9.517, 1.464, 10.158], [8.402, 5.485, 7.33], [4.651, 7.235, 11.908], [0.429, 5.288, 7.902], [8.027, 1.121, 10.732], [3.124, 0.401, 6.588], [3.268, 7.054, 7.326], [8.305, 0.925, 13.768], [1.922, 3.617, 10.817], [7.032, 7.005, 10.749], [9.973, 4.476, 5.61], [5.549, 6.366, 10.863], [5.463, 3.627, 15.351], [5.882, 6.712, 7.155], [7.058, 3.91, 11.516], [8.112, 0.544, 12.219], [7.352, 10.378, 9.913], [1.796, 0.036, 7.458], [5.55, 1.588, 6.038], [4.544, 6.226, 7.913], [2.051, 7.873, 11.072], [3.195, 3.532, 8.005], [9.292, 6.784, 9.458], [2.406, 4.55, 13.508], [9.901, 4.565, 15.315], [0.481, 4.247, 11.003], [1.057, 1.199, 8.353], [6.973, 10.341, 8.364], [4.412, 6.795, 5.028], [4.245, 4.676, 7.53], [9.366, 8.758, 5.176], [4.045, 2.17, 8.113], [1.253, 5.716, 13.335], [7.913, 9.271, 5.757], [8.308, 4.665, 5.933], [7.144, 5.593, 5.129], [2.264, 9.379, 8.504], [2.907, 4.036, 12.034], [2.872, 6.86, 5.748], [5.365, 10.351, 8.006], [4.732, 6.485, 9.479], [7.734, 9.245, 7.405], [3.617, 9.608, 10.847], [6.051, 6.814, 5.543], [1.635, 1.994, 10.79], [7.751, 3.126, 5.907], [3.377, 0.612, 17.165], [8.353, 9.962, 14.504], [9.6, 1.877, 13.897], [8.312, 4.742, 10.878], [1.903, 3.441, 6.993], [7.499, 3.835, 13.082], [0.908, 4.65, 6.47], [5.721, 4.796, 11.28], [3.484, 8.335, 11.892], [0.64, 10.018, 6.487], [0.274, 8.526, 5.996], [4.538, 0.976, 7.156], [0.591, 1.128, 9.935], [1.712, 7.989, 5.358], [7.087, 2.459, 10.783], [9.78, 7.187, 15.112], [2.219, 5.789, 21.767], [10.109, 2.364, 19.353], [10.192, 2.294, 21.56], [7.037, 1.698, 14.449], [2.22, 9.29, 21.77], [4.579, 2.26, 19.557], [4.776, 5.78, 19.427], [0.35, 9.561, 14.843], [10.077, 5.852, 19.376], [6.089, 4.082, 19.952], [3.685, 9.288, 23.167], [6.35, 0.545, 22.065], [7.465, 2.296, 21.768], [4.937, 5.794, 21.583], [6.35, 7.543, 22.066], [7.862, 3.318, 16.403], [4.98, 0.542, 23.54], [3.606, 0.599, 19.939], [7.795, 4.045, 23.584], [10.099, 9.2, 19.433], [3.543, 4.029, 19.673], [0.925, 4.044, 19.88], [7.462, 9.295, 21.77], [0.247, 8.62, 17.487], [3.685, 2.288, 23.167], [8.942, 2.294, 23.148], [10.234, 7.544, 23.515], [7.794, 0.546, 23.583], [10.19, 5.793, 21.56], [3.684, 5.788, 23.165], [4.937, 9.294, 21.584], [0.898, 7.592, 19.852], [3.982, 9.326, 15.151], [2.537, 7.538, 23.584], [0.408, 0.533, 19.792], [2.537, 4.039, 23.583], [4.98, 7.54, 23.54], [1.105, 0.539, 22.048], [3.168, 2.114, 17.808], [2.159, 7.547, 17.803], [1.105, 4.038, 22.045], [8.3, 9.658, 18.743], [2.537, 0.538, 23.588], [7.354, 3.864, 18.325], [8.942, 5.792, 23.148], [2.14, 4.059, 18.218], [5.921, 2.388, 18.034], [10.235, 4.04, 23.516], [8.848, 7.434, 19.662], [10.232, 0.543, 23.516], [4.98, 4.042, 23.542], [6.073, 7.423, 19.966], [4.938, 2.295, 21.584], [6.104, 0.566, 19.885], [7.144, 7.668, 13.565], [4.472, 9.346, 19.55], [6.211, 5.776, 17.941], [2.22, 2.287, 21.77], [7.365, 7.701, 18.316], [1.104, 7.54, 22.046], [8.941, 9.293, 23.148], [6.868, 0.511, 18.057], [7.464, 5.794, 21.768], [3.513, 5.553, 17.653], [5.905, 9.14, 18.158], [7.795, 7.543, 23.582], [6.35, 4.044, 22.066], [10.19, 9.293, 21.56], [7.389, 5.488, 15.148], [0.595, 2.785, 17.619], [2.596, 0.424, 15.732], [9.422, 6.704, 12.118], [6.843, 8.777, 14.64], [9.548, 0.361, 16.641], [9.693, 9.316, 16.057], [8.758, 5.94, 17.59], [8.327, 1.909, 18.639], [3.6, 5.168, 14.322], [4.907, 0.333, 16.663], [5.586, 9.794, 13.976], [3.552, 7.509, 19.321], [6.999, 3.417, 14.926], [2.998, 8.704, 13.388], [2.974, 7.756, 16.027], [9.952, 4.264, 12.894], [8.926, 4.173, 19.533], [0.688, 1.776, 15.483], [7.959, 8.485, 16.388], [0.564, 7.76, 13.25], [5.513, 8.059, 15.689], [2.977, 9.692, 17.976], [1.01, 5.793, 17.908], [4.884, 5.904, 15.828], [8.97, 5.828, 15.792], [1.537, 3.316, 14.134]]}, "notes_on_the_results": {"known_limit": "Where our DFT code holds a lanthanide's 4f shell in the core, it uses pslibrary's PAW files with an added f projector. That projector was set by agreement with VASP, so a repeat in VASP isn't wholly independent. "}, "run_times": ["melt and quench of 2 cells with the learned potential PET-MAD, 64 runs (168 atoms): 2,203 to 5,305 s each on 4 vCPUs (AMD EPYC, Intel Xeon).", "r²SCAN relaxation in our DFT code, 128 runs (168 atoms): 153 to 782 s each on 16 vCPUs (AMD EPYC, Intel Xeon).", "HSE06 single point in our DFT code, 4 runs (168 atoms): 536 to 917 s each on 16 vCPUs (AMD EPYC)."]}